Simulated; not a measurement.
{"formula": "Hg3SeS2", "space_group": "Cmc2_1", "property": "Bader charges", "method": {"name": "r²SCAN+rVV10, with Bader's analysis of the density", "program": "our DFT code", "known_error": "In our tests on over 100 crystals, our DFT code's and VASP's mean charges of an element differed by 0.01 e in the median, and by about 0.3 e at most, in perchlorates, where our DFT code's match a calculation with all the electrons."}, "notes": ["A Bader charge is not an oxidation state: in a salt it's usually smaller, and in an alloy it also counts how the atoms share the space.", "Our own script averages the atoms' charges, and gives any maximum of the density on a bond between two like atoms of a non-metal or metalloid to those atoms.", "Electrons between the atoms, as in an electride, count as an atom's unless the density has a maximum there.", "The values leave out spin–orbit coupling."], "caution": "The crystal's structure or ground state is in some doubt; see the notes after the results.", "structure": {"cell": {"a": 12.68, "b": 7.314, "c": 6.909}, "sites": [["Hg", "4a", 0, 0.1765, 0], ["Hg", "8b", 0.1714, 0.338, 0.4805], ["Se", "4a", 0, 0.1703, 0.613], ["S", "8b", 0.1686, 0.3351, 0.1106]], "relaxed_in": "r²SCAN+rVV10", "starting_structure": "a calculated one from the Alexandria database"}, "values": {"mean_charges_e": {"Hg": 0.54, "Se": -0.45, "S": -0.59}, "mean_basin_volumes_Å3": {"Hg": 25.8, "Se": 30.3, "S": 26.2}}, "ground_state": {"method": "r²SCAN+rVV10", "program": "our DFT code", "energy_above_hull_meV_per_atom": 40, "magnetic_order": "none"}, "notes_on_the_results": {"notes": ["The remaining notes are on the crystal's structure and ground state.", "The ground state's bands, in r²SCAN+rVV10, touch or overlap only slightly, and that functional can close a real gap."]}, "run_times": {"this_property": ["Our DFT code, r²SCAN+rVV10 single point with Bader charges (12 atoms, 300 k-points): 18 s on 16 vCPUs (AMD EPYC)."]}}